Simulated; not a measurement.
{"formula": "Ba2Ru3O9(OH)", "space_group": "P2_12_12_1", "property": "orbital make-up of the electronic states", "method": {"name": "r²SCAN, with Löwdin's projections of the states", "program": "our DFT code", "known_error": "In our tests on 61 crystals, our DFT code and VASP agreed within 0.05 eV on a centre and 1 point on a share nine times in ten, but another choice of orbitals often changes a share by 10 to 60% of itself, and typically moves a centre by 0.1 eV, or by 0.3 for an early metal's d and 0.7 for a metal's p."}, "notes": ["Our DFT code projects the states on free atoms' orbitals, made orthogonal by Löwdin's method, and our own script averages over energy, so counts and shares are approximate.", "A shell's centre is the mean energy of the middle 80% of its filled states, over all its element's atoms, and its marks are the means around their 10% and 90% points. Its count includes its share of the bonds, so a formally empty shell has one too.", "What a shell has below the lowest energy that is counted, as in the 2s bands of N, O and F, is left out, so its count can be short.", "Energies are from the valence-band top, and states are counted down to −12 eV, or −17 for Ba 5p. A shell may have gaps between its marks, so its centre is a mean and needn't be a level. Weight in a distant band can pull a mark far out, and the centre too.", "The shares of the highest filled and the lowest empty state are means over any states that are degenerate with them. Those within 0.3 eV can differ, since a flatter band nearby can outweigh that state.", "The rest of the states lies in shells that aren't named, such as most elements' outer s, or in no orbital, as between the atoms. Most metals' empty p shells aren't projected on, so their neighbours' counts and shares take in part of that weight.", "The empty d shell of Ba is projected on for the shares, and not for the counts.", "The d shell of Ba is wide enough to take in part of the neighbours' states, so its weight in the filled states can be too high.", "These states are calculated without spin–orbit coupling, which would split Ba 5p.", "The remaining notes are on the crystal's structure and ground state.", "r²SCAN can choose the wrong magnetic order, or give one to a crystal that really has none."], "caution": "The crystal's structure or ground state is in some doubt; see the notes after the results.", "structure": {"cell": {"a": 7.066, "b": 9.896, "c": 12.26}, "sites": [["Ba", "4a", 0.2222, 0.1298, 0.3885], ["Ba", "4a", 0.2276, 0.667, 0.6032], ["Ru", "4a", 0.0643, 0.0108, 0.6501], ["Ru", "4a", 0.0726, 0.4946, 0.3373], ["Ru", "4a", 0.246, 0.2594, 0.7471], ["O", "4a", 0.0075, 0.353, 0.7697], ["O", "4a", 0.0022, 0.8246, 0.2278], ["O", "4a", 0.0324, 0.9433, 0.5139], ["O", "4a", 0.0389, 0.4408, 0.4947], ["O", "4a", 0.131, 0.0998, 0.7999], ["O", "4a", 0.1317, 0.5703, 0.1933], ["O", "4a", 0.1646, 0.189, 0.607], ["O", "4a", 0.1671, 0.6704, 0.3866], ["O", "4a", 0.1783, 0.0644, 0.1596], ["O", "4a", 0.1823, 0.593, 0.841], ["H", "4a", 0.1384, 0.3809, 0.5195]], "relaxed_in": "r²SCAN", "starting_structure": "a calculated one from the Materials Project"}, "values": {"filled_shells": {"Ba 5p": {"electrons_per_atom": 5.9, "centre_eV": -11.22, "lower_mark_eV": -11.4, "upper_mark_eV": -10.2}, "Ru 4d": {"electrons_per_atom": 5.6, "centre_eV": -4.3, "lower_mark_eV": -6.8, "upper_mark_eV": -0.5}, "O 2p": {"electrons_per_atom": 4.9, "centre_eV": -3.38, "lower_mark_eV": -6.4, "upper_mark_eV": -1.1}, "H 1s": {"electrons_per_atom": 0.3, "centre_eV": -6.75, "lower_mark_eV": -7.4, "upper_mark_eV": -3.8}}, "shares_within_0.3_eV_of_the_valence_band_top_percent": {"O 2p": 53, "Ru 4d": 42, "Ba 5d": 2, "the rest": 3}, "shares_within_0.3_eV_of_the_conduction_band_bottom_percent": {"Ru 4d": 67, "O 2p": 29, "Ba 5d": 1, "the rest": 3}, "shares_of_the_highest_filled_state_percent": {"O 2p": 54, "Ru 4d": 41, "Ba 5d": 2, "the rest": 3}, "shares_of_the_lowest_empty_state_percent": {"Ru 4d": 70, "O 2p": 25, "Ba 5d": 1, "the rest": 3}, "other_spins_edge_below_the_valence_band_top_eV": 0.14, "other_spins_edge_above_the_conduction_band_bottom_eV": 0.21, "top_and_bottom_have_opposite_spins": false}, "ground_state": {"method": "r²SCAN", "program": "our DFT code", "energy_above_hull_meV_per_atom": 0, "magnetic_order": "ferrimagnetic"}, "notes_on_the_results": {"notes": ["The highest energy at which Ba 5p holds most of the states is −10.99 eV, and the next band begins 3.45 eV above that.", "The remaining notes are on the crystal's structure and ground state.", "Without a U, the gap in r²SCAN of a compound with moments on an open d shell can be several times too narrow.", "The ground state leaves out spin–orbit coupling, which is strong on Ru, and can change or remove the moments, and with them the order and any gap."]}, "run_times": {"this_property": ["Our DFT code, r²SCAN single point with density of states, 2 runs (64 atoms, 36 k-points, 240-point k-mesh for the density of states, spin-polarised): 23 to 31 min each on 16 vCPUs (AMD EPYC).", "Of these, the runs added for the analysis of the shells (methods run: r²SCAN) used 6.1 vCPU-hours.", "Of these, the runs added for the analysis of the band edges (methods run: r²SCAN) used 8.3 vCPU-hours.", "A calculation may also rest on runs that weren't added for it."]}}